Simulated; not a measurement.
{"formula": "KSbO3", "space_group": "R-3", "property": "large polarons", "method": {"name": "r²SCAN, by Fröhlich's model and Feynman's solution of it, from the band masses, the Born charges and the vibrations at Γ", "program": "dft", "known_error": "In our tests on six simple semiconductors and halides, the electrons' coupling lay within 20% of the value that follows from measurements in five (listed by Devreese, arXiv:cond-mat/0004497) and was half of it in CuCl (whose measured phonon we took from memory), and holes, edges of d or f bands and compounds of Pb, Bi or Po weren't tested."}, "notes": ["Spin–orbit coupling is left out. Where an edge is made of the levels of Sb, other than s levels, it can change that carrier's mass severalfold, and the other values change with the mass.", "Masses are in electron masses, at the polar phonons' energy from each band edge, and α is the Fröhlich coupling. The model leaves out short-range forces, which can trap a carrier whatever its α.", "Here k is in the reciprocal vectors of the cell that is given.", "The remaining notes are on the crystal's structure and ground state.", "A real form can lie above another if it is made at high pressure or temperature. DFT can also misrank two forms, as r²SCAN puts rutile above anatase, and hcp Co above bcc.", "The gap in r²SCAN is typically 20 to 30% too narrow, by our tests."], "caution": "The crystal's structure or ground state is in some doubt; see the notes after the results.", "structure": {"cell": {"a": 5.397, "c": 18.313}, "sites": [["K", "6c", 0, 0, 0.1416], ["Sb", "6c", 0, 0, 0.336], ["O", "18f", 0.0049, 0.4, 0.9379]], "relaxed_in": "r²SCAN", "starting_structure": "a calculated one from the Materials Project"}, "values": {"electron_frohlich_coupling": 2.06, "electron_polaron_binding_meV": 121, "electron_polaron_mass_m_e": 0.69, "hole_frohlich_coupling": 8.38, "hole_polaron_binding_meV": null, "hole_polaron_mass_m_e": null, "mean_longitudinal_polar_phonon_meV": 58}, "ground_state": {"method": "r²SCAN", "program": "dft", "energy_above_hull_meV_per_atom": 6, "magnetic_order": "none"}, "notes_on_the_results": {"notes": ["ε∞ is 3.02 and ε₀ is 7.09, and 1/ε∞ − 1/ε₀, as a mean over directions, is 0.189. The longitudinal polar modes that screen most lie between 22 and 83 meV. One mean stands for them only roughly.", "Electrons, at Γ: the conductivity mass is 0.46, and α uses ⟨√m⟩² = 0.46. Summed over the polar modes, α is 2.06, and with a mean phonon of 57 meV the length √(ħ/2mω) is 12.0 Å. The polaron is bound by 121 meV, and its mass is 0.69.", "Holes, at a point near k = (0.32, −0.18, 0.77): the conductivity mass is 8.7, and α uses ⟨√m⟩² = 7.7. Summed over the polar modes, α is 8.38, and with a mean phonon of 57 meV the length √(ħ/2mω) is 2.9 Å. The polaron is bound by 594 meV, and its mass is 450. With the band's anisotropy, the coupling adds to the polaron's mass, to first order, as α = 9.76 would in a round band. By direction and band, the masses run from about 2.7 to 17 or more, so one mass stands for them only roughly. The polaron's binding and mass count as no value, since so strongly coupled a carrier may well trap itself and hop, which a large polaron's model doesn't describe. Many carriers would lie further from the edge than the band was followed, so the conductivity mass and the polaron's mass are rough.", "Each band within 0.12 eV of an edge is calculated out to 0.4 Å⁻¹ from it, and interpolated smoothly between the calculated directions. The conductivity mass is from the carriers' mean squared speed in those bands, by Boltzmann's weights. Their kT is set to two fifths of the phonons' energy, so that a parabolic band's current would be carried at that energy.", "For the coupling and the range of masses, a band is taken as a parabola in each direction, which understates α and the polaron's mass where it flattens further out. Where it doesn't reach the phonons' energy, the parabola is fitted where it comes nearest to that, and is rough. In the coupling, a split-off band counts by its Boltzmann factor at 300 K, or is left out if it's over 0.04 eV away and flat in some direction. A polaron's mass is the conductivity mass times the factor that Feynman's whole solution gives for the ellipsoid that best fits its band.", "The remaining notes are on the crystal's structure and ground state.", "The crystal lies 6 meV per atom above another structure of this formula, a measured one (COD 1011292) in space group Pn-3."]}, "run_times": {"this_property": ["r²SCAN DFPT Γ-point phonons, permittivity and Born charges with their ground state (10 atoms, 81 k-points, further k-points of its own for the field's response): 17 s on 16 vCPUs (AMD EPYC).", "r²SCAN single point with band energies, 2 runs (10 atoms, 81 k-points): 9 s (bands at 1 k-point) and 13 s (bands at 77 k-points) on 4 vCPUs.", "r²SCAN single point with band energies (10 atoms, 81 k-points, bands at 393 k-points): 8 s on 16 vCPUs (AMD EPYC).", "Together these used 8.1 vCPU-minutes."]}}